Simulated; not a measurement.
{"formula": "Pd2TiSn", "space_group": "Fm-3m", "property": "Bader charges", "method": {"name": "r²SCAN, with Bader's analysis of the density", "program": "our DFT code", "known_error": "In our tests on over 100 crystals, our DFT code's and VASP's mean charges of an element differed by 0.01 e in the median, and by about 0.3 e at most, in perchlorates, where our DFT code's match a calculation with all the electrons."}, "notes": ["A Bader charge is not an oxidation state: in a salt it's usually smaller, and in an alloy it also counts how the atoms share the space.", "Our own script averages the atoms' charges, and gives any maximum of the density on a bond between two like atoms of a non-metal or metalloid to those atoms.", "Electrons between the atoms, as in an electride, count as an atom's unless the density has a maximum there.", "The values leave out spin–orbit coupling."], "values": {"mean_charges_e": {"Pd": -0.89, "Ti": 1.48, "Sn": 0.31}, "mean_basin_volumes_Å3": {"Pd": 18.9, "Ti": 10.4, "Sn": 17.9}}, "structure": {"cell": {"a": 6.418}, "sites": [["Pd", "8c", 0.25, 0.25, 0.25], ["Ti", "4a", 0, 0, 0], ["Sn", "4b", 0.5, 0.5, 0.5]], "relaxed_in": "r²SCAN", "starting_structure": "a calculated one from the Materials Cloud three-dimensional crystals database, as copied in the data set Massive Atomic Diversity"}, "ground_state": {"method": "r²SCAN", "program": "our DFT code", "energy_above_hull_meV_per_atom": 25, "magnetic_order": "none"}, "run_times": {"this_property": ["Our DFT code, r²SCAN single point with Bader charges (4 atoms, 15×15×15 k-mesh): 9 s on 4 vCPUs (Intel Xeon)."]}}